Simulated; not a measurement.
{"material": "amorphous Ta₅₈La₄₂ oxide", "family": "amorphous high-κ oxides", "design": {"base": "Ta", "second": "La", "second_percent": 42, "third": null, "third_percent": 0, "fourth": null, "fourth_percent": 0, "nitrogen": 0}, "nominal_atomic_percent": {"La": 13.64, "O": 67.53, "Ta": 18.83}, "method": "One cell of this glass, which learned potentials quenched from the melt and DFT then relaxed. One cell's values scatter about the glass's. Springs kept the hot anions from pairing. So fast a quench leaves more disorder than a real glass has, and the composition may really crystallise or unmix. VASP then calculated the cells in r²SCAN+rVV10 at one k-point, without spin. A cell counts as relaxed if no force is over 0.15 eV/Å. A learned potential proposes how the ions follow a strain or a field, and directions in which it slides are pinned. That can leave one cell's modulus a fifth too high. The moduli are Voigt's averages, an upper bound. Neighbours are counted within 1.32 times the cation's usual distance to its three nearest anions, and their means are over the cations. The mean bond length averages each kind of bond's median. The formation energy is from the elements' crystals and molecules, whose runs had their own cutoff and k-meshes, with no correction. The electrons' responses are plain r²SCAN's. The spectrum is of independent electrons on a finer mesh, with the empty bands raised by HSE06's shift. Tauc's line is fitted where α is 30,000 to 200,000 per cm, and no gap is given where it ends well below the cells' lowest transitions. The index is at 633 nm, from ε∞ in a finite field, with that spectrum's dispersion.", "check_against_measurements": {"summary": "Against measurements on dense films and bulk glasses of oxides and oxynitrides, this method's mean error, and its root-mean-square error in a change, were: density 1% low and 5% (45 cases); Young's modulus 18% low and 21% (29 cases); index 1% high and 3% (34 cases); dielectric constant κ 3% low and 37% (76 cases); Tauc gap 13% low and 23% (31 cases, and 1 with no value). Over amorphous materials of all sorts, they were 1% high and 2% for 50 bond lengths, and 1% high and 13% for 53 coordination numbers. No formation energy or thermal conductivity was compared.", "properties": {"density": {"bar": "met", "least_change_taken_as_resolved": "12%"}, "Young's modulus": {"bar": "missed, with an error in a change of 21% (23% among films), against a bar of 11% and 64% for predicting no change", "least_change_taken_as_resolved": "26%"}, "refractive index": {"bar": "missed, with an error in a change of 4.1% among films, against a bar of 3.5% and 19% for predicting no change", "least_change_taken_as_resolved": "7%"}, "dielectric constant κ": {"bar": "missed, with an error in a change of 37% (45% among films), against a bar of 15% and 90% for predicting no change", "least_change_taken_as_resolved": "57%"}, "Tauc gap": {"bar": "missed, with an error in a change of 23%, against a bar of 9% and 39% for predicting no change", "least_change_taken_as_resolved": "26%"}, "mean bond length": {"bar": "missed, with an error in a change of 2.7% among films, against a bar of 2% and 22% for predicting no change", "least_change_taken_as_resolved": "4%"}, "mean coordination number": {"bar": "missed, with an error in a change of 13% (15% among films), against a bar of 10% and 69% for predicting no change", "least_change_taken_as_resolved": "17%"}}}, "known_limit": "In the comparison with measurements, five of nine films with much La or Zr had a calculated κ of 1.6 to 1.8 times the measured one, though two of LaLuO₃ had a third too little. So a rise in κ that comes from adding either may not be real.", "atoms_in_the_cell": {"La": 13, "O": 67, "Ta": 19}, "density_g_per_cm3": 7.42, "youngs_modulus_gpa": 99.257, "mean_coordination": 6.594, "mean_bond_length_angstrom": 2.221, "formation_energy_ev_per_atom": -3.397, "static_dielectric_constant": 21.333, "refractive_index": 2.089, "tauc_gap_ev": 4.896, "bulk_modulus_gpa": 77.379, "shear_modulus_gpa": 38.585, "electronic_dielectric_constant": 4.212, "hse06_gap_between_levels_at_gamma_ev": 4.871, "failures": [], "structure_from_the_learned_potential": {"cubic_cell_side_angstrom": 11.298, "positions_angstrom": {"La": [[8.099, 7.779, 8.112], [4.037, 8.253, 7.566], [11.23, 6.725, 2.271], [7.526, 6.472, 0.649], [6.188, 5.424, 5.585], [0.406, 2.102, 4.676], [3.654, 0.51, 5.718], [3.271, 0.449, 9.987], [8.603, 0.051, 2.048], [9.941, 0.608, 9.859], [6.588, 2.314, 11.145], [8.256, 11.101, 6.371], [3.972, 5.755, 2.333]], "O": [[10.615, 10.708, 5.961], [9.5, 1.509, 7.574], [7.399, 3.388, 4.819], [1.303, 4.81, 11.011], [8.246, 4.854, 6.94], [1.744, 8.018, 8.694], [4.527, 9.522, 5.435], [1.677, 2.073, 10.408], [4.843, 3.087, 9.673], [3.899, 8.552, 2.552], [7.9, 3.985, 1.672], [3.786, 1.514, 7.834], [6.178, 7.679, 4.121], [8.672, 7.689, 2.29], [3.713, 8.015, 9.994], [2.041, 0.993, 1.487], [10.876, 8.892, 7.831], [5.166, 9.955, 11.126], [1.782, 5.718, 3.324], [0.371, 11.217, 3.437], [3.399, 5.543, 9.409], [1.985, 3.679, 5.58], [6.33, 5.032, 10.458], [10.23, 3.624, 6.159], [2.578, 1.594, 3.891], [0.662, 11.174, 9.019], [0.399, 3.181, 1.928], [2.602, 7.034, 0.675], [5.814, 0.676, 9.4], [0.322, 6.025, 5.566], [7.49, 8.506, 10.477], [5.792, 6.422, 7.92], [8.974, 6.309, 9.851], [0.752, 8.953, 2.683], [4.528, 1.288, 0.641], [8.373, 10.419, 8.652], [10.062, 5.1, 0.76], [9.527, 2.051, 3.249], [0.194, 7.096, 10.971], [2.382, 6.642, 6.698], [10.112, 4.812, 3.616], [10.83, 10.838, 0.681], [2.806, 10.265, 7.576], [9.484, 2.149, 0.496], [0.559, 5.908, 8.76], [6.072, 5.056, 2.975], [1.069, 8.854, 5.813], [9.246, 10.037, 3.955], [5.36, 3.895, 7.337], [7.951, 8.847, 5.963], [4.91, 2.698, 3.475], [1.385, 0.687, 6.283], [7.446, 2.754, 8.694], [10.243, 7.843, 4.337], [5.342, 7.243, 0.899], [6.929, 1.608, 2.149], [6.948, 9.848, 3.241], [9.941, 6.659, 7.054], [3.305, 3.479, 1.473], [10.099, 3.777, 9.296], [4.508, 11.164, 3.229], [8.222, 6.376, 4.827], [6.126, 1.058, 6.468], [5.991, 9.36, 8.342], [7.826, 0.099, 11.079], [4.018, 5.722, 4.743], [2.436, 9.852, 0.523]], "Ta": [[3.842, 1.479, 2.434], [1.708, 3.193, 0.56], [2.037, 6.767, 10.127], [4.047, 8.57, 0.477], [9.758, 5.369, 5.461], [9.056, 3.334, 7.809], [0.481, 7.304, 7.251], [9.729, 3.341, 1.912], [5.171, 9.291, 3.714], [6.714, 3.269, 3.154], [5.569, 2.024, 7.977], [5.137, 4.922, 9.045], [8.156, 8.258, 4.062], [1.063, 10.629, 1.647], [11.106, 9.568, 4.449], [0.911, 10.454, 7.336], [2.2, 5.424, 5.181], [10.568, 5.524, 10.24], [6.791, 10.139, 9.891]]}}, "structure_relaxed_by_dft": {"cubic_cell_side_angstrom": 11.223, "positions_angstrom": {"La": [[7.956, 7.654, 8.028], [4.017, 8.21, 7.536], [0.085, 6.667, 2.137], [7.567, 6.495, 0.537], [6.161, 5.312, 5.585], [0.384, 2.141, 4.643], [3.671, 0.554, 5.623], [3.213, 0.517, 9.909], [8.589, 0.04, 1.999], [9.854, 0.796, 9.747], [6.559, 2.356, 11.129], [8.18, 10.995, 6.248], [4.095, 5.78, 2.423]], "O": [[10.561, 10.659, 5.876], [9.475, 1.539, 7.311], [7.383, 3.172, 5.14], [1.21, 4.769, 11.094], [8.25, 5.01, 6.91], [1.749, 7.943, 8.722], [4.506, 9.432, 5.414], [1.694, 2.196, 10.354], [4.817, 3.015, 9.625], [3.803, 8.39, 2.542], [7.713, 3.957, 1.761], [3.752, 1.523, 7.74], [6.117, 7.535, 3.883], [8.634, 7.773, 2.167], [3.735, 7.847, 9.973], [2.027, 1.029, 1.407], [10.914, 8.952, 7.815], [5.18, 9.865, 11.061], [1.849, 5.653, 3.299], [0.261, 11.194, 3.334], [3.292, 5.374, 9.398], [2.026, 3.651, 5.546], [6.267, 4.966, 10.443], [10.193, 3.741, 6.033], [2.532, 1.604, 3.785], [0.665, 0.091, 8.919], [0.321, 3.062, 1.993], [2.561, 6.958, 0.735], [5.759, 0.648, 9.35], [0.386, 6.063, 5.516], [7.517, 8.453, 10.349], [5.718, 6.375, 7.912], [8.925, 6.178, 9.69], [0.745, 8.917, 2.637], [4.478, 1.33, 0.618], [8.325, 10.464, 8.557], [9.883, 5.08, 0.734], [9.081, 2.174, 3.286], [0.148, 7.019, 10.866], [2.39, 6.625, 6.712], [10.093, 4.835, 3.509], [10.76, 10.812, 0.576], [2.759, 10.206, 7.551], [9.367, 2.211, 0.512], [0.536, 5.823, 8.658], [5.935, 4.629, 3.29], [1.078, 8.802, 5.724], [9.168, 9.958, 3.925], [5.312, 3.858, 7.32], [7.849, 8.707, 5.873], [5.039, 2.273, 3.785], [1.409, 0.753, 6.163], [7.429, 2.705, 8.582], [10.149, 7.741, 4.289], [5.372, 7.199, 0.924], [6.788, 1.462, 2.127], [6.861, 9.838, 3.301], [9.905, 6.792, 6.93], [3.336, 3.477, 1.629], [10.037, 3.653, 9.15], [4.329, 10.942, 3.088], [8.132, 6.285, 4.635], [6.055, 0.959, 6.427], [5.986, 9.293, 8.256], [7.797, 0.131, 10.996], [4.029, 5.84, 4.805], [2.428, 9.783, 0.493]], "Ta": [[3.895, 1.472, 2.446], [1.723, 3.132, 0.702], [2.023, 6.665, 10.118], [4.033, 8.511, 0.496], [9.727, 5.508, 5.375], [8.984, 3.337, 7.607], [0.535, 7.329, 7.223], [9.582, 3.451, 1.934], [5.089, 9.187, 3.679], [6.842, 2.971, 3.386], [5.555, 1.978, 7.924], [5.061, 4.862, 9.027], [8.061, 8.191, 3.953], [1.043, 10.603, 1.585], [11.033, 9.483, 4.377], [0.893, 10.494, 7.276], [2.219, 5.409, 5.172], [10.515, 5.387, 10.106], [6.783, 10.111, 9.796]]}}, "run_times": ["melt and quench on the learned potential PET-MAD-S 1.6, 4 runs (98 to 99 atoms): 5,166 to 6,455 s each on 4 vCPUs (Intel Xeon).", "r²SCAN+rVV10 relaxation in VASP, 6 runs (98 to 99 atoms): 537 to 20,572 s each on 16 vCPUs (AMD EPYC, Intel Xeon).", "r²SCAN response to a field in VASP, 4 runs (98 to 99 atoms): 1,926 to 3,980 s each on 16 vCPUs (AMD EPYC).", "r²SCAN+rVV10 force constants in VASP, 4 runs (98 to 99 atoms): 919 to 1,114 s each on 16 vCPUs (AMD EPYC, Intel Xeon).", "r²SCAN+rVV10 elastic constants in VASP, 6 runs (98 to 99 atoms): 1,177 to 3,956 s each on 16 vCPUs (AMD EPYC, Intel Xeon).", "HSE06 levels in VASP, 4 runs (98 to 99 atoms): 301 to 461 s each on 16 vCPUs (AMD EPYC).", "r²SCAN optical spectrum in VASP, 4 runs (98 to 99 atoms): 917 to 1,857 s each on 16 vCPUs (AMD EPYC, Intel Xeon).", "melt and quench on the learned potential PET-MAD-S 1.6 (with VASP's single points, to correct its pressure), 2 runs (98 atoms): 5,837 to 5,846 s each on 4 vCPUs (AMD EPYC)."]}